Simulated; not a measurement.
{"formula": "LiAgTcCl6", "space_group": "P-31c", "property": "effective masses", "method": {"name": "r²SCAN without spin–orbit coupling or phonons, as the bare bands' conductivity masses, averaged over each edge's carriers at 300 K", "program": "The DFT code and BoltzTraP2 26.3.1"}, "notes": ["A carrier's mass is the harmonic mean over directions.", "The distance to the next band is the least at one k-point, among the states within 0.1 eV of the edge.", "The masses are averaged over magnetic domains.", "The moments are held in their order, which a real crystal may have lost at 300 K. Another order, even of nearly the same energy, can halve or double a heavy mass.", "The remaining notes are on the crystal's structure and ground state.", "r²SCAN can choose the wrong magnetic order, or give one to a crystal that really has none."], "caution": "Some of these results are doubtful; see the notes after them.", "structure": {"cell": {"a": 6.296, "c": 11.722}, "sites": [["Li", "2c", "1/3", "2/3", 0.25], ["Ag", "2b", 0, 0, 0], ["Tc", "2d", "2/3", "1/3", 0.25], ["Cl", "12i", 0.0196, 0.3655, 0.6336]], "relaxed_in": "r²SCAN", "starting_structure": "a calculated one from the Alexandria database"}, "values": {"electron_mass_mₑ": 8.0, "electron_masses_by_direction_mₑ": {"in the ab plane": 6.5, "along c": 15}, "electron_density_of_states_mass_mₑ": 7.5, "effective_density_of_conduction_states_at_300_K_per_cm3": 5.2e+20, "distance_to_the_next_conduction_band_of_its_spin_eV": 0.0, "hole_mass_mₑ": 2.6, "hole_masses_by_direction_mₑ": {"in the ab plane": 3.7, "along c": 1.6}, "hole_density_of_states_mass_mₑ": 2.4, "effective_density_of_valence_states_at_300_K_per_cm3": 9.3e+19, "distance_to_the_next_valence_band_of_its_spin_eV": 0.05}, "ground_state": {"method": "r²SCAN", "program": "dft", "energy_above_hull_meV_per_atom": 2, "magnetic_order": "antiferromagnetic"}, "notes_on_the_results": {"notes": ["Two bands of one spin meet at the conduction bottom, to within 5 meV.", "The gap of these bands, 1.52 eV, is well under HSE06's, 2.58, so their edges may be other states than the real ones, or have other shapes.", "The magnetic cell is twice as large as the crystal's primitive cell. That folds the bands, so the next band can be the same one, brought from another wavevector.", "The remaining notes are on the crystal's structure and ground state.", "Without a U, the gap in r²SCAN of a compound with moments on an open d shell can be several times too narrow."], "on_the_method": {"known_error": "We have no test on magnets or on bands as narrow as its electrons', whose masses depend strongly on the functional, and whose real carriers often hop as small polarons."}}, "run_times": {"this_property": ["r²SCAN single point with band energies, 10 runs (36 atoms, 72 k-points, spin-polarised): from 22 s (bands at 1 k-point) to 6.2 min (bands at 160 k-points) on 16 vCPUs, summing to 22 min.", "BoltzTraP2, band interpolation and Boltzmann transport (36 atoms, 26 bands, 460 irreducible k-points): 21 s on 4 vCPUs (AMD EPYC).", "Together these used 6.0 vCPU-hours."]}}